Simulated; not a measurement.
{"formula": "TiAuAl", "space_group": "F-43m", "property": "relaxed structure and formation energy", "method": {"name": "r²SCAN", "program": "our DFT code", "known_error": "On alloys and other crystals with few anions or none in our tests, it missed measured formation enthalpies by 0.05 eV per atom and volumes by 1.5% on average. Its competing phases and elements may have used any of our builds. Put on one zero, their energies agreed within 0.13 meV per atom in nine of ten, but about one magnetic run in fifty ended in another state."}, "notes": ["A learned potential took the relaxation's first steps, and DFT finished it. No distortion of lower symmetry was looked for, except any that an order of spins or orbitals brings, so the crystal may be unstable against one.", "The values with spin–orbit coupling rest on a further run, with no atom moved. All the others leave it out. In our tests on six compounds, our DFT code and VASP differed by 0.01 eV per atom on average in the coupling's effect on the formation energy.", "The hull is built from a list of measured and predicted phases of these elements, in the same method. Most of those were relaxed by a learned potential and then loosely by DFT, which in a few left the potential's cell as it was.", "In our tests the cohesive energies of 22 transition metals missed by 0.4 eV per atom on average, and a compound carries its elements' errors in proportion.", "The formation energy is relative to ω-Ti (lower in r²SCAN than its usual form), fcc Au and fcc Al.", "In an intermetallic compound, boride, carbide or silicide of a transition metal, the gap in r²SCAN can be too wide as well as too narrow."], "structure": {"cell": {"a": 6.068}, "sites": [["Ti", "4a", 0, 0, 0], ["Au", "4c", 0.25, 0.25, 0.25], ["Al", "4b", 0.5, 0.5, 0.5]], "relaxed_in": "r²SCAN", "before_relaxation": {"source": "a calculated one from the Alexandria database", "space_group": "F-43m", "cell": {"a": 6.104}, "sites": [["Ti", "4a", 0, 0, 0], ["Au", "4c", 0.25, 0.25, 0.25], ["Al", "4b", 0.5, 0.5, 0.5]]}}, "values": {"formation_energy_eV_per_atom": -0.513, "energy_above_hull_meV_per_atom": 42, "cohesive_energy_eV_per_atom": 4.41, "band_gap_eV": 0.85, "gap_is_direct": false, "least_direct_gap_eV": 1.02, "density_g_per_cm3": 8.08, "volume_Å3_per_atom": 18.62, "magnetic_order": "none", "formation_energy_with_spin_orbit_eV_per_atom": -0.564, "band_gap_with_spin_orbit_eV": 0.76, "least_direct_gap_with_spin_orbit_eV": 0.82, "dimensions_of_bonding": 3, "is_polar": false, "nearest_neighbours_Å": {"Au–Al": 2.63, "Ti–Au": 2.63}, "neighbours": {"Ti": "4 Au at 2.63 Å and 6 Al at 3.03 Å", "Au": "4 Al at 2.63 Å and 4 Ti at 2.63 Å", "Al": "4 Au at 2.63 Å and 6 Ti at 3.03 Å"}, "lowest_mixture_of_other_formulas": [{"formula": "TiAuAl2", "space_group": "P4/mmm", "share_of_atoms": 0.533, "formation_energy_eV_per_atom": -0.538, "structure_is_from": "OQMD"}, {"formula": "Ti2AuAl", "space_group": "P4/mmm", "share_of_atoms": 0.267, "formation_energy_eV_per_atom": -0.519, "structure_is_from": "OQMD"}, {"formula": "TiAu2", "space_group": "Cmcm", "share_of_atoms": 0.2, "formation_energy_eV_per_atom": -0.489, "structure_is_from": "our own calculations"}], "energy_above_that_mixture_meV_per_atom": 10}, "notes_on_the_results": {"notes": ["The crystal lies 42 meV per atom above another structure of this formula, one from the Materials Project in space group P6_3/mmc. That structure has a formation energy of −0.555 eV per atom and 16.4 Å³ per atom, and is listed with 6 atoms in its primitive cell. On its own mesh of k-points, that structure's gap is zero in r²SCAN. The Materials Project or the COD lists a sample in that space group.", "No moments survive from a start with parallel spins.", "The band gap is indirect, from a point near k = (0.2, 0.2, 0) to X. The least direct gap lies at X. Here k is in the reciprocal axes of the conventional cell."]}, "run_times": {"relaxation_and_ground_state": ["The learned potential PET-MAD, first guess at the structure, which DFT may not use (3 atoms): 10 s on 4 vCPUs (AMD EPYC).", "Our DFT code, r²SCAN single point, 4 runs (3 atoms): from 5 s (864 k-points) to 6 s (9×9×9 k-mesh) on 4 vCPUs (AMD EPYC), summing to 22 s.", "Our DFT code, r²SCAN relaxation (3 atoms, 7×7×7 k-mesh, 4 steps): 7 s on 4 vCPUs (AMD EPYC).", "Our DFT code, r²SCAN single point with band energies, 2 runs (3 atoms, 7×7×7 k-mesh): 5 s (bands at 13 k-points) and 7 s (bands at 85 k-points) on 4 vCPUs (AMD EPYC).", "Our DFT code, r²SCAN+SOC single point with band energies (3 atoms, 6×6×6 k-mesh, bands at 9 k-points): 7 s on 4 vCPUs (AMD EPYC).", "Together these used 3.9 vCPU-minutes."]}}